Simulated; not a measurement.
{"material": "amorphous SiO₂/largely crystalline HfO₂ with an oxide layer of 75% Al and 25% Ti", "family": "dipole layers between amorphous silica and largely crystalline hafnia", "design": {"dopant": "Al", "codopant": "Ti", "share": 25}, "added_cations_1e14_per_cm2": {"Al": 5.44, "Ti": 1.81}, "method": "Learned potentials made this structure. NEP89 quenched the two films, and PET-MAD relaxed them, and then, with every mass set to 25 u, melted the middle of the stack at 5000 K, held it at 3200 K for 4.5 ps, cooled it to 1400 K in 9 ps and then to 100 K, and relaxed it. r²SCAN at 500 eV (PAW, Γ point, dipole correction) then relaxed it for up to 12 steps, towards 0.12 eV/Å. Atoms tagged 0 stayed where the potentials put them, and those tagged 2 moved as one body. The undoped stacks' and crystalline oxides' values were calculated beforehand in the DFT code, with the same PAW files. A threshold shift is the vacuum step of a blank, which is the same stack with a layer of HfO₂, less this stack's.", "check_against_measurements": "This method missed its check: for six elements, differences between mean shifts were 0.32 V off, where 0.25 was allowed and predicting no change gives 0.44. That supports a large change's direction, and not its size. The other quantities are unchecked. Measured with Al alone, in other stacks: +40 mV for each 10¹⁴/cm² (Suarez-Segovia et al., IEEE Electron Device Letters), and +0.12 V for 0.56 nm of its oxide (Zheng et al., IEEE Transactions on Electron Devices, 2022). Measured with Ti alone, in other stacks: about +0.25 V for 1 nm of its oxide (Maeng et al., Applied Physics Letters 96, 082905, 2010).", "limits": "There is no silicon channel, gate metal or fixed charge, and the layer was put at the interface by hand. The potentials have no explicit long-range electrostatics. PET-MAD's energies favour large dipoles more than r²SCAN's do, so it probably exaggerates differences between layers. The slab's free faces can set its gap. The melt's height is fixed by an assumed volume for each oxide, which the added thickness mostly repeats.", "note": "This is one small glass. Its step scatters from glass to glass by 0.6 to 1.2 V, depending on the layer, so only the mean of many is a prediction. A state's shares are as the DFT code divides it among the atoms, and another division would give other shares.", "zero_of_the_shifts": "The blank only adds HfO₂ to HfO₂, which should shift nothing, yet its vacuum step lies 0.26 ± 0.05 V from that of the stack with no layer, for an unknown cause. So the zero of these shifts is unsure by about that much, and those from the blank were mostly more negative than the measured ones.", "threshold_shift_of_all_cells_V": {"mean": 0.167, "standard_error": 0.069, "cells": 128, "mean_from_the_stack_with_no_layer": 0.431}, "r2SCAN": {"vacuum_step_hafnia_less_silica_eV": -1.478, "slab_gap_eV": 3.332, "highest_filled_state_shares": {"Si": 0.01, "O": 0.94, "Hf": 0.0, "Al": 0.05, "Ti": 0.0}, "lowest_empty_state_shares": {"Si": 0.0, "O": 0.2, "Hf": 0.03, "Al": 0.01, "Ti": 0.75}, "threshold_shift_V": 0.073, "largest_force_left_eV_per_angstrom": 0.083, "dopants": {"Al": {"effective_coordination_number": 4.06, "oxygen_bond_angstrom": 1.784, "share_of_its_oxygens_on_Si": 0.23, "share_of_its_oxygens_on_Hf": 0.68}, "Ti": {"effective_coordination_number": 3.86, "oxygen_bond_angstrom": 1.837, "share_of_its_oxygens_on_Si": 0.11, "share_of_its_oxygens_on_Hf": 0.67}}, "Si_O_Si_bridges": 46, "oxygens_on_one_Si": 5, "O_O_bonds": 0}, "structure_from_the_learned_potentials": {"cell_angstrom": [10.5, 10.5, 28.0], "elements": "Si O Si O O Si Si O Si O O O O Si O Si O O O O Si O Si O O Si Si Si O O O O Si O O Si O O O Si O O O Si O Si O O O O O O O Si Si O O O O O O O Si Si Si O Si O O Si O O O Hf O O O Hf Hf O Hf O O O O O O O O O O Hf O O O Hf O O O Hf O O O O O Hf O O O Hf O Hf O Hf Hf O Hf O O O O O Hf Hf O Hf Hf O O O Hf O Hf Hf O O Hf O O O Hf O Hf Hf Al O Al O Ti O O Al O O O O O O O Al Al O O Ti Al", "tags": "000011000110111111111010000111101010110101001101010011001110000000001100122111212212122122211111112122112221221221221211122211112212211221222111111111111111111111111", "positions_angstrom": [[4.75, 7.036, 8.408], [2.42, 5.132, 5.662], [0.911, 1.338, 5.927], [9.968, 1.146, 5.158], [7.827, 8.238, 11.313], [7.342, 5.645, 9.064], [4.015, 5.354, 6.04], [6.361, 6.863, 8.618], [9.177, 10.267, 5.591], [10.009, 8.11, 9.416], [5.42, 0.845, 11.656], [8.077, 5.046, 7.76], [1.817, 3.858, 12.251], [4.053, 0.771, 10.602], [6.987, 2.927, 11.727], [0.604, 8.656, 12.608], [2.911, 4.545, 10.006], [0.146, 9.961, 11.767], [4.481, 0.789, 9.07], [2.037, 8.452, 9.637], [1.545, 4.682, 9.143], [4.184, 5.686, 7.648], [3.262, 8.275, 10.891], [8.884, 2.545, 7.873], [4.571, 6.675, 5.252], [6.017, 2.934, 6.015], [1.333, 4.062, 6.256], [6.954, 1.413, 11.206], [2.15, 8.122, 12.301], [4.141, 1.936, 17.034], [3.436, 9.909, 11.06], [9.097, 10.41, 7.231], [0.27, 3.682, 11.675], [2.568, 8.235, 5.271], [3.1, 2.005, 10.933], [8.727, 3.839, 6.899], [0.387, 8.942, 14.167], [6.946, 1.251, 9.592], [7.56, 3.459, 5.81], [9.112, 7.521, 10.63], [10.188, 4.301, 6.262], [9.154, 2.633, 17.278], [1.618, 2.688, 5.421], [0.97, 7.788, 8.624], [1.176, 6.179, 8.707], [9.788, 0.733, 11.268], [4.386, 8.223, 7.348], [8.223, 0.617, 11.77], [6.209, 0.022, 7.266], [9.783, 0.748, 9.654], [0.701, 8.116, 7.089], [10.209, 9.089, 5.07], [0.376, 4.015, 10.06], [3.103, 3.598, 11.303], [6.171, 10.5, 5.636], [0.667, 1.459, 7.526], [8.52, 6.107, 10.083], [4.585, 3.923, 11.836], [4.145, 7.316, 9.855], [5.818, 1.536, 5.175], [7.659, 10.104, 5.061], [1.819, 3.884, 7.777], [4.148, 8.184, 5.725], [5.887, 1.155, 8.376], [1.2, 8.951, 5.785], [4.926, 4.071, 5.622], [9.696, 1.158, 8.117], [5.078, 9.391, 5.135], [9.72, 4.609, 12.408], [6.11, 4.252, 11.374], [1.77, 10.483, 5.796], [5.759, 2.565, 7.585], [1.554, 7.757, 19.002], [4.349, 2.446, 22.515], [0.349, 9.449, 20.927], [1.44, 5.604, 17.21], [3.749, 9.692, 14.208], [5.415, 9.516, 18.845], [7.015, 7.695, 21.412], [3.989, 6.54, 17.268], [4.352, 5.944, 22.514], [3.206, 0.696, 22.937], [1.419, 0.595, 19.286], [5.648, 7.694, 22.884], [6.523, 6.024, 17.184], [0.351, 5.948, 20.926], [5.6, 9.448, 20.928], [9.418, 0.543, 18.642], [0.396, 4.195, 22.881], [8.125, 2.445, 21.123], [8.127, 5.946, 21.121], [7.976, 0.853, 17.189], [9.093, 5.869, 17.306], [9.602, 8.644, 16.926], [6.909, 9.443, 17.374], [5.278, 5.965, 18.848], [6.621, 2.609, 17.138], [0.507, 5.848, 14.526], [8.456, 4.196, 22.934], [0.114, 5.893, 18.764], [5.597, 2.447, 20.928], [3.207, 7.696, 22.936], [3.734, 9.351, 17.526], [1.479, 4.237, 19.299], [0.346, 2.444, 20.924], [9.601, 2.444, 22.511], [3.205, 4.196, 22.939], [4.3, 7.722, 19.406], [5.647, 4.195, 22.884], [9.604, 9.445, 22.515], [1.625, 2.503, 17.511], [9.6, 5.944, 22.512], [0.399, 0.697, 22.884], [7.988, 4.217, 17.709], [1.764, 4.196, 21.411], [2.877, 9.447, 21.124], [2.691, 0.66, 17.685], [5.6, 5.945, 20.927], [5.79, 1.255, 14.698], [9.45, 7.662, 19.156], [9.444, 4.2, 19.159], [8.458, 0.698, 22.939], [4.351, 9.446, 22.513], [7.014, 0.696, 21.413], [4.142, 4.178, 18.584], [0.089, 9.367, 18.69], [8.013, 7.616, 17.652], [6.539, 5.525, 12.203], [2.874, 2.447, 21.126], [2.878, 5.945, 21.124], [5.32, 2.395, 18.778], [5.647, 0.697, 22.886], [1.764, 0.695, 21.409], [4.669, 2.903, 15.374], [3.523, 2.053, 13.968], [8.126, 9.446, 21.13], [1.766, 7.696, 21.41], [6.702, 0.794, 19.187], [8.457, 7.693, 22.938], [0.398, 7.697, 22.882], [7.013, 4.196, 21.41], [6.668, 4.225, 19.26], [6.722, 7.321, 12.775], [0.066, 2.426, 18.794], [9.741, 6.027, 13.417], [4.525, 7.885, 12.137], [2.498, 4.131, 17.712], [3.162, 6.694, 14.777], [4.553, 0.648, 13.605], [5.61, 4.63, 15.007], [6.763, 7.646, 19.27], [10.327, 9.668, 15.662], [10.178, 7.362, 11.999], [1.134, 10.036, 16.898], [5.506, 7.478, 14.515], [10.395, 2.107, 11.824], [4.167, 0.718, 19.176], [8.259, 6.846, 13.854], [3.109, 4.283, 15.918], [1.895, 5.602, 15.445], [3.717, 8.012, 13.704], [6.383, 4.54, 9.799], [9.046, 0.361, 15.663], [4.89, 6.144, 15.605], [3.105, 7.816, 18.127]]}, "structure_after_r2SCAN": {"cell_angstrom": [10.5, 10.5, 28.0], "elements": "Si O Si O O Si Si O Si O O O O Si O Si O O O O Si O Si O O Si Si Si O O O O Si O O Si O O O Si O O O Si O Si O O O O O O O Si Si O O O O O O O Si Si Si O Si O O Si O O O Hf O O O Hf Hf O Hf O O O O O O O O O O Hf O O O Hf O O O Hf O O O O O Hf O O O Hf O Hf O Hf Hf O Hf O O O O O Hf Hf O Hf Hf O O O Hf O Hf Hf O O Hf O O O Hf O Hf Hf Al O Al O Ti O O Al O O O O O O O Al Al O O Ti Al", "tags": "000011000110111111111010000111101010110101001101010011001110000000001100122111212212122122211111112122112221221221221211122211112212211221222111111111111111111111111", "positions_angstrom": [[4.75, 7.036, 8.408], [2.42, 5.132, 5.662], [0.911, 1.338, 5.927], [9.968, 1.146, 5.158], [7.845, 8.302, 11.218], [7.324, 5.628, 9.049], [4.015, 5.354, 6.04], [6.361, 6.863, 8.618], [9.177, 10.267, 5.591], [10.004, 8.134, 9.359], [5.426, 0.807, 11.601], [8.077, 5.046, 7.76], [1.804, 3.854, 12.242], [4.04, 0.814, 10.572], [6.928, 2.937, 11.741], [0.612, 8.574, 12.454], [2.897, 4.617, 10.011], [0.132, 9.901, 11.669], [4.488, 0.746, 9.05], [2.049, 8.515, 9.568], [1.539, 4.684, 9.139], [4.184, 5.686, 7.648], [3.256, 8.351, 10.813], [8.884, 2.545, 7.873], [4.571, 6.675, 5.252], [6.017, 2.934, 6.015], [1.333, 4.062, 6.256], [6.947, 1.429, 11.192], [2.172, 8.057, 12.162], [3.917, 1.807, 16.73], [3.339, 9.995, 11.057], [9.097, 10.41, 7.231], [0.264, 3.636, 11.65], [2.568, 8.235, 5.271], [3.133, 2.09, 10.821], [8.727, 3.839, 6.899], [0.374, 8.804, 13.998], [6.952, 1.288, 9.581], [7.56, 3.459, 5.81], [9.093, 7.533, 10.539], [10.188, 4.301, 6.262], [8.884, 2.502, 16.883], [1.618, 2.688, 5.421], [0.97, 7.788, 8.624], [1.155, 6.185, 8.734], [9.784, 0.71, 11.252], [4.386, 8.223, 7.348], [8.22, 0.647, 11.774], [6.209, 0.022, 7.266], [9.758, 0.753, 9.649], [0.701, 8.116, 7.089], [10.209, 9.089, 5.07], [0.387, 3.971, 10.04], [3.096, 3.647, 11.284], [6.171, 10.5, 5.636], [0.667, 1.459, 7.526], [8.504, 6.108, 10.051], [4.562, 3.993, 11.838], [4.125, 7.327, 9.845], [5.818, 1.536, 5.175], [7.659, 10.104, 5.061], [1.819, 3.884, 7.777], [4.148, 8.184, 5.725], [5.887, 1.155, 8.376], [1.2, 8.951, 5.785], [4.926, 4.071, 5.622], [9.696, 1.158, 8.117], [5.078, 9.391, 5.135], [9.648, 4.531, 12.33], [6.086, 4.277, 11.352], [1.77, 10.483, 5.796], [5.759, 2.565, 7.585], [1.319, 7.631, 18.631], [4.108, 2.322, 22.136], [0.108, 9.325, 20.548], [1.324, 5.478, 16.883], [3.599, 9.578, 14.21], [5.182, 9.38, 18.469], [6.774, 7.572, 21.033], [3.825, 6.436, 16.918], [4.11, 5.82, 22.135], [2.965, 0.572, 22.558], [1.163, 0.483, 18.93], [5.407, 7.57, 22.505], [6.332, 5.874, 16.84], [0.11, 5.824, 20.547], [5.358, 9.324, 20.549], [9.156, 0.413, 18.211], [0.155, 4.071, 22.502], [7.884, 2.322, 20.744], [7.886, 5.822, 20.742], [7.7, 0.732, 16.722], [8.903, 5.758, 16.93], [9.389, 8.526, 16.581], [6.689, 9.314, 17.002], [5.052, 5.844, 18.502], [6.335, 2.578, 16.733], [0.502, 5.831, 14.287], [8.214, 4.072, 22.555], [-0.084, 5.77, 18.379], [5.355, 2.323, 20.549], [2.966, 7.573, 22.557], [3.502, 9.215, 17.196], [1.244, 4.09, 18.929], [0.105, 2.321, 20.545], [9.36, 2.321, 22.132], [2.964, 4.072, 22.56], [4.051, 7.584, 19.076], [5.406, 4.071, 22.505], [9.362, 9.321, 22.136], [1.387, 2.368, 17.143], [9.359, 5.821, 22.133], [0.158, 0.573, 22.504], [7.776, 4.114, 17.333], [1.523, 4.072, 21.032], [2.636, 9.323, 20.745], [2.474, 0.531, 17.356], [5.358, 5.821, 20.548], [5.803, 0.992, 14.653], [9.21, 7.538, 18.802], [9.228, 4.074, 18.763], [8.216, 0.574, 22.56], [4.11, 9.322, 22.134], [6.773, 0.572, 21.034], [3.915, 4.057, 18.275], [-0.158, 9.261, 18.346], [7.811, 7.502, 17.287], [6.508, 5.61, 12.09], [2.633, 2.323, 20.747], [2.637, 5.821, 20.745], [5.085, 2.264, 18.44], [5.406, 0.574, 22.507], [1.522, 0.571, 21.03], [4.66, 2.768, 15.147], [3.618, 1.866, 13.693], [7.885, 9.322, 20.752], [1.525, 7.572, 21.031], [6.464, 0.691, 18.771], [8.216, 7.569, 22.559], [0.157, 7.573, 22.504], [6.772, 4.072, 21.031], [6.458, 4.098, 18.893], [6.72, 7.4, 12.662], [-0.19, 2.282, 18.4], [9.688, 6.002, 13.258], [4.601, 8.086, 12.058], [2.301, 3.965, 17.377], [3.172, 6.509, 14.429], [4.579, 0.391, 13.515], [5.543, 4.504, 14.682], [6.52, 7.526, 18.885], [10.14, 9.562, 15.367], [10.181, 7.295, 11.855], [0.91, 9.932, 16.592], [5.489, 7.451, 14.383], [10.45, 2.048, 11.825], [3.926, 0.58, 18.857], [8.25, 6.876, 13.734], [3.011, 4.101, 15.623], [1.892, 5.47, 15.142], [3.695, 7.958, 13.575], [6.373, 4.514, 9.772], [8.833, 0.214, 15.26], [4.871, 6.022, 15.328], [2.88, 7.673, 17.78]]}, "run_times": ["melt and quench of 2 cells with the learned potential PET-MAD, 64 runs (165 atoms): 2,324 to 6,083 s each on 4 vCPUs (AMD EPYC, Intel Xeon).", "r²SCAN relaxation, 128 runs (165 atoms): 109 to 715 s each on 16 vCPUs (AMD EPYC, Intel Xeon).", "HSE06 single point, 4 runs (165 atoms): 461 to 932 s each on 16 vCPUs (AMD EPYC, Intel Xeon)."]}